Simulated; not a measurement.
{"formula": "HgInUCl6", "space_group": "P-31c", "property": "Bader charges", "method": {"name": "r²SCAN+rVV10, with Bader's analysis of the density", "program": "our DFT code", "known_error": "In our tests on over 100 crystals, our DFT code's and VASP's mean charges of an element differed by 0.01 e in the median, and by about 0.3 e at most, in perchlorates, where our DFT code's match a calculation with all the electrons."}, "notes": ["A Bader charge is not an oxidation state: in a salt it's usually smaller, and in an alloy it also counts how the atoms share the space.", "Our own script averages the atoms' charges, and gives any maximum of the density on a bond between two like atoms of a non-metal or metalloid to those atoms.", "The values leave out spin–orbit coupling.", "The remaining notes are on the crystal's structure and ground state.", "A partly filled 5f shell has several states in r²SCAN, and a calculation can end in one that is up to 0.1 eV per atom above the lowest, with another gap and another ranking of the magnetic orders. In our tests against measurement, r²SCAN bound uranium's fluorides and chlorides too strongly, by 0.06 to 0.24 eV per atom, and most at its highest valences.", "The ground state's moments on uranium are the spins alone, without the orbital moments that spin–orbit coupling brings. The real moments on uranium, and their order, may be quite different, or they may vanish.", "r²SCAN puts the filled 5f levels of uranium too high and the empty ones too low, so the real gap may be much wider than r²SCAN's, as it was by 1.5 to 2 eV in our tests of three dioxides.", "With spin–orbit coupling a gap in r²SCAN+rVV10 is usually too narrow, so it needn't be nearer the real one than the gap without.", "r²SCAN+rVV10 can choose the wrong magnetic order, or give one to a crystal that really has none."], "caution": "The crystal's structure or ground state is in some doubt; see the notes after the results.", "values": {"mean_charges_e": {"Hg": 0.12, "In": 0.87, "U": 2.47, "Cl": -0.58}, "mean_basin_volumes_Å3": {"Hg": 40.5, "In": 33.3, "U": 17.6, "Cl": 33.6}}, "structure": {"cell": {"a": 7.812, "c": 11.624}, "sites": [["Hg", "2b", 0, 0, 0], ["In", "2c", "1/3", "2/3", 0.25], ["U", "2d", "2/3", "1/3", 0.25], ["Cl", "12i", 0.0582, 0.4058, 0.6266]], "relaxed_in": "r²SCAN+rVV10", "starting_structure": "a calculated one from the Alexandria database"}, "ground_state": {"method": "r²SCAN+rVV10", "program": "our DFT code", "energy_above_hull_meV_per_atom": 201, "magnetic_order": "antiferromagnetic"}, "notes_on_the_results": {"notes": ["The basins leave out 5% of the cell, where the density is under 0.001 electrons per bohr³.", "The remaining notes are on the crystal's structure and ground state.", "The crystal's relaxation moved far from the starting structure.", "The crystal's strongest bonds, judged by their lengths, formed layers before its relaxation, and now form a three-dimensional network.", "The spins lie 7.4 Å or more apart and hardly couple, so they would be paramagnetic at all but the lowest temperatures.", "The ground state's band edges weren't searched for again with spin–orbit coupling, so its gap with that may be too wide."]}, "run_times": {"this_property": ["Our DFT code, r²SCAN+rVV10 single point with Bader charges (36 atoms, 48 k-points, spin-polarised): 3.7 min on 16 vCPUs (Intel Xeon)."]}}